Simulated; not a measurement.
{"property": "adsorption energy", "adsorbate": "AlCl3", "adsorbate_name": "aluminium trichloride", "adsorbate_formula": "AlCl3", "surface": "bare RuAl(110)", "series": ["Adsorption of the methylaluminium chlorides on bare RuAl(110), changing the number of Cl", "Adsorption of compounds of Al on bare RuAl(110), changing the ligands", "Adsorption of the compounds MCl3 on bare RuAl(110), changing the central atom M", "Adsorption of AlCl3 on bare silicides and aluminides, changing the compound"], "definition": "The energy of the slab with one adsorbate, less those of the relaxed clean slab and the free adsorbate, so that a negative one means binding. It has no zero-point, thermal or spin–orbit term.", "method": "Plane-wave PAW DFT, with a dipole correction and Gaussian smearing of 0.2 eV, extrapolated to none. r²SCAN+rVV10 relaxed the slabs at a cutoff of 570 eV with a shifted 2×2 mesh, and their energies are single points with a Γ-centred 3×3 mesh. rev-vdW-DF2 and vdW-DF2 each relaxed the lowest structure and its references again, with no search of its own (so a looser form may be lower in it) and with the slab scaled to its own lattice, at 510 eV (570 for vdW-DF2). The free adsorbate is in a box, at Γ with 0.01 eV of smearing. The DFT code's cutoffs are the middle of a smooth edge, and its single points have its search for lower electronic states. The slab's runs have no spin, though r²SCAN+rVV10 would lower the clean one's free energy at this smearing by 0.04 eV by making it magnetic, which is probably an artefact.", "slab": "The slab was cut from the bulk crystal, with 4 atomic layers. The lowest 2 are held at the bulk's places. Its cell has 32 Ru and 32 Al, and one adsorbate on one side, which is 1.00 per nm².", "search": "The learned potential PET-MAD with D3 and another learned potential proposed poses from 208 starts and 48 further moves. DFT took a few steps in 12 trials, and went on to relax 5. The search was for the whole molecule, and didn't look for its reactions, whose products may lie much lower. Starts were put in contact, so a barrier may lie between the gas and a structure here.", "known_errors": "Against 16 measured energies of NH₃ and small organic molecules on Cu, Ag, Au and Pt, r²SCAN+rVV10 failed our check. It missed them by 0.22 eV on average (31% of their mean), always binding too strongly, and changes between like cases by 0.22 eV (42%). The other methods' errors in the energies were 11% in rev-vdW-DF2, 34% in vdW-DF2 and 55% in RPBE (4 cases). None of those adsorbates had Al or Cl. Against the RPA on its own structures, on Cu, Ru, Mo and TiN, r²SCAN+rVV10 bound molecules more strongly by 0.42 eV on average (44%, in 38 cases), and atoms and radicals by 0.45 eV (12%, in 17). rev-vdW-DF2 did so by 21% and 13%. In 70 random cases, two searches that were at least as thorough as this one differed by over 0.05 eV in five (by up to 1.2 eV, or about 50%), and in a sixth only one of them found a minimum with the molecule whole. So a lower structure is missed in a few per cent or more. In 25 cases, 1.3 to 2 times the area moved the energy by 0.02 eV on average (1%), and 0.19 at most. On ten metallic faces two more held layers moved CO's and O's energies by 0.06 eV on average (2%), and by 0.13 at most.", "notes": ["The energies count from a single molecule, but its vapour can be largely dimers or larger clusters, from which it would bind less strongly."], "adsorption_energy_eV": {"r²SCAN+rVV10": -2.58, "rev-vdW-DF2": -2.3, "vdW-DF2": -1.47}, "agreement": "The 3 functionals agree on the sign. They span 1.11 eV, or 43% of r²SCAN+rVV10's value.", "the_same_from_half_of_Al2Cl6_eV": {"r²SCAN+rVV10": -1.86, "rev-vdW-DF2": -1.67, "vdW-DF2": -0.98}, "lower_product_from_another_start": {"about": "So in r²SCAN+rVV10 the whole adsorbate is at best metastable. The barrier to this wasn't calculated and may be high, and other products may lie lower.", "binding": "It is split into AlCl2 (bonded to the surface's Ru) and Cl (bonded to the surface's Al and Ru). Within the adsorbate 1 Al–Cl bond opened.", "energy_from_the_same_zero_eV": {"r²SCAN+rVV10": -2.69, "rev-vdW-DF2": -2.44, "vdW-DF2": -1.44}}, "log10_of_the_desorption_rate_per_s": {"about": "Only an estimate, which takes the binding energy for the barrier. Its prefactor of 1e16 per second is assumed, and could be off by two or three powers of ten. Each 0.1 eV of error in the energy is about another, and r²SCAN+rVV10 mostly binds too strongly, so the true rate is probably higher, and may lie outside the range. A reaction may come first.", "150 °C": {"r²SCAN+rVV10": -15, "range_over_the_functionals": [-15, -2]}, "300 °C": {"r²SCAN+rVV10": -7, "range_over_the_functionals": [-7, 3]}}, "in_r²SCAN+rVV10": {"geometry": {"about": "A bond here is a distance within 0.4 Å of the sum of two covalent radii, or 0.3 Å with H.", "binding": "Its Al is bonded to 1 Al and 2 Ru of the surface; 2 of its Cl are each bonded to 1 Ru of the surface.", "bonds_to_the_surface": {"adsorbate Al (which had bonds to 3 Cl) to surface Ru": {"ang": [2.6, 2.6], "bond_index_ICOBI": [0.27, 0.27]}, "adsorbate Cl (which had bonds to 1 Al) to surface Ru": {"ang": [2.6, 2.6], "bond_index_ICOBI": [0.22, 0.22]}, "adsorbate Al (which had bonds to 3 Cl) to surface Al": {"ang": [2.67], "bond_index_ICOBI": [0.32]}}, "height_of_its_lowest_Al_over_the_outermost_Al_and_Ru_ang": 2.13, "its_most_changed_bonds_free_and_adsorbed_ang": {"Al–Cl": [[2.066, 2.185], [2.066, 2.184], [2.066, 2.164]]}, "angles_free_and_adsorbed_deg": {"at its bonded Al": [[120.0, 120.0, 120.0], [109.3, 109.5, 115.7]]}, "largest_move_in_the_slab_but_for_H_ang": {"Ru": 0.17}, "shortest_distance_to_its_periodic_images_ang": 6.78}, "parts_of_the_energy_eV": {"straining_the_slab": 0.23, "straining_the_adsorbate": 0.9, "joining_the_two_in_those_shapes": -3.71}, "rVV10's_term_within_the_whole_eV": -0.47, "bader_charges_e": {"warning": "Some basins in these runs were ill defined or lay off the nuclei, so these charges are less sure than usual.", "net_on_the_adsorbate's_atoms": -0.12, "at_its_closest_bonds_before_and_after": {"adsorbate Cl (which had bonds to 1 Al)": [-0.81, -0.75], "surface Ru": [-1.84, -1.87], "adsorbate Al (which had bonds to 3 Cl)": [2.44, 2.18], "surface Al": [1.72, 1.94]}}, "dipole_of_the_free_adsorbate_debye": 0.0, "work_function_clean_and_covered_eV": [4.82, 5.14], "d_band_centre_of_the_clean_site_from_the_fermi_level_eV": {"Ru": -0.92}, "vibrations": {"about": "Harmonic and unscaled. The slab is fixed but for atoms bonded to the adsorbate (unless 6.5 or more times as heavy as their partner), so some modes are partly the slab's. The zero-point change is with all of it fixed. The adsorbed list has only modes with over 12% of their kinetic energy on the adsorbate. Modes against the surface are rough, and those under 100 cm⁻¹ aren't listed.", "free_per_cm": [626, 624, 385, 200, 146, 145], "adsorbed_per_cm": [471, 469, 379, 322, 244, 192, 177, 163, 162, 157, 153, 125, 122, 119, 112], "change_of_zero_point_energy_on_adsorption_eV": 0.01}, "structure": {"about": "In Å, from the slab's nearest atom, with z along the outward normal.", "cell_ang": [[11.907, 0.0, 0.0], [-5.954, 8.42, 0.0], [0.0, 0.0, 27.0]], "adsorbate": ["Al 1.56 0.62 1.98", "Cl 1.57 2.63 2.78", "Cl -0.30 -0.38 2.56", "Cl 3.40 -0.39 2.56"], "nearest_atoms_of_the_slab": ["Ru 0.00 0.00 0.00", "Ru 3.12 -0.01 0.00", "Al 1.56 2.08 -0.26", "Al 4.54 -2.17 -0.17", "Al -1.42 -2.17 -0.17", "Al 1.56 -2.08 -0.18", "Ru 3.02 4.21 -0.15", "Ru 0.11 4.21 -0.15", "Ru -2.88 -0.02 -0.16", "Ru 6.01 -0.02 -0.16", "Al -1.43 2.13 -0.17", "Al 4.54 2.12 -0.17"]}}, "as_the_other_functionals_relaxed_it": {"rev-vdW-DF2": {"lattice_longer_by_percent": 0.5, "bond_from_its_Al_to_Ru_ang": 2.61}, "vdW-DF2": {"lattice_longer_by_percent": 2.7, "bond_from_its_Al_to_Ru_ang": 2.72}}, "orbital_levels_from_the_vacuum_eV": {"about": "An empty level within 1.2 eV of the vacuum is left out.", "r²SCAN+rVV10": {"free_adsorbate": {"highest_filled": -8.32, "lowest_empty": -1.8}}}, "runs_below": "They are those on the slab with its adsorbate, and any that ran out of memory. The references' had like inputs, and are left out with their warnings. The first steps were stopped after six on purpose, which the DFT code can call a failure.", "run_times": ["relaxations with a learned potential, and not DFT (68 atoms): 18 s on one shared H100.", "search for poses with the learned potential PET-MAD-S 1.6.0 and D3 (68 atoms): 547 s on 16 vCPUs (AMD EPYC).", "r²SCAN+rVV10 first steps from several poses in the DFT code, 4 runs (68 atoms): 250 to 544 s each on 8 vCPUs (AMD EPYC).", "r²SCAN+rVV10 relaxation, 4 runs (68 atoms): 146 to 242 s each on 8 vCPUs (AMD EPYC).", "r²SCAN+rVV10 forces at displaced structures, for vibrations, in the DFT code (68 atoms): 2,104 s on 8 vCPUs (AMD EPYC).", "r²SCAN+rVV10 single point, 2 runs (68 atoms): 287 to 626 s each on 8 vCPUs (AMD EPYC).", "rev-vdW-DF2 relaxation, 2 runs (68 atoms): 132 to 281 s each on 8 vCPUs (AMD EPYC).", "rev-vdW-DF2 single point, 2 runs (68 atoms): 55 to 63 s each on 8 vCPUs (AMD EPYC).", "vdW-DF2 relaxation, 2 runs (68 atoms): 166 to 214 s each on 8 vCPUs (AMD EPYC).", "vdW-DF2 single point, 2 runs (68 atoms): 80 to 92 s each on 8 vCPUs (AMD EPYC)."]}